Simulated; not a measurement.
{"formula": "ZnSiP2", "space_group": "I-42d", "property": "surface energy and band edges", "of": {"face": "(0 0 1)", "termination": "half a plane of P, with ZnSi at 1.31 Å beneath it as cut"}, "method": {"name": "r²SCAN on a slab, with HSE06 for the band edges that are marked so", "program": "dft", "known_error": "In our tests on ten faces, ionisation energies were on average 0.4 eV off in HSE06 and 0.8 in r²SCAN, and up to 1.1 and 1.7 too low (MgO), and seven faces' affinities 0.3 and 0.4 eV off on average, and up to 0.9 and 1.2; the surface energy is untested."}, "notes": ["The band edges are the crystal's own, and leave out the face's states in the gap.", "The cut leaves half of one plane on each side, and a face that ends in a whole plane can have very different values.", "The cut breaks 6.9 Si–P (2.26 Å) and 6.9 Zn–P (2.36 Å) bonds per nm², for the two new faces together.", "The slab is bare and stoichiometric. A learned potential (PET-OMat) chose its cut and starting positions, from which r²SCAN relaxed it, with its middle held. A reconstruction may have been missed.", "The remaining notes are on the crystal's structure and ground state.", "The gap in r²SCAN is typically 20 to 30% too narrow, by our tests."], "caution": "Some of these results are doubtful; see the notes after them.", "values": {"surface_energy_J_per_m2": 1.27, "ionisation_energy_eV": 5.92, "electron_affinity_eV": 4.36, "ionisation_energy_hse06_eV": 6.19, "electron_affinity_hse06_eV": 4.21, "gap_at_face_eV": 0.79, "filled_surface_states_above_valence_top_eV": 0.22, "empty_surface_states_below_conduction_bottom_eV": 0.55, "tensile_surface_stress_averaged_over_directions_N_per_m": 1.3, "outer_atoms_move_out_from_slab_middle_A": {"P": 0.06}}, "structure": {"cell": {"a": 5.377, "c": 10.466}, "sites": [["Zn", "4a", 0, 0, 0], ["Si", "4b", 0, 0, 0.5], ["P", "8d", 0.2668, 0.25, 0.125]], "relaxed_in": "r²SCAN", "starting_structure": "a calculated one from the Open Quantum Materials Database", "slab": {"atoms": 64, "thickness_A": 20.9, "surface_cell": {"a": 5.38, "b": 10.75, "gamma": 90.0}}}, "ground_state": {"method": "r²SCAN", "program": "dft", "energy_above_hull_meV_per_atom": 0, "magnetic_order": "none"}, "notes_on_the_results": {"notes": ["Relaxing forms new P–P bonds of 2.28 Å.", "Another cut of this face, which the learned potential puts about as low or lower, wasn't calculated to the end or failed a check."]}, "run_times": {"this_property": ["The learned potential PET-OMat, first guess at the structure, which DFT may not use (8 atoms): 9 s on 4 vCPUs (Intel Xeon).", "The learned potential PET-OMat, screening and relaxations of candidate slabs, 3 runs (at most 128 atoms): from 67 s (1 face) to 5.2 min (13 faces) on 16 vCPUs (AMD EPYC), summing to 7.5 min.", "r²SCAN relaxation in a fixed cell, 6 runs (cell with vacuum): from 21 s (24 atoms, 9 k-points, 3 steps) to 26 min (64 atoms, 15 k-points, 12 steps) on 16 vCPUs, summing to 33 min.", "r²SCAN single point, 6 runs: from 6 s (16 atoms, 45 k-points) to 37 s (24 atoms, 16 k-points, cell with vacuum) on 4 vCPUs (AMD EPYC), summing to 89 s.", "r²SCAN single point, 14 runs: from 8 s (16 atoms, 126 k-points) to 24 min (80 atoms, 54 k-points, cell with vacuum) on 16 vCPUs, summing to 40 min.", "r²SCAN single point with band energies, 3 runs (cell with vacuum): from 2.1 min (64 atoms, 18 k-points, bands at 18 k-points) to 7.2 min (80 atoms, 8 k-points, bands at 18 k-points) on 16 vCPUs, summing to 11 min.", "r²SCAN single point with band energies (8 atoms, 75 k-points, bands at 1 k-point): 2 s on 4 vCPUs (AMD EPYC).", "HSE06 single point with band energies (8 atoms, 75 k-points, bands at 2 k-points): 15 s on 16 vCPUs (AMD EPYC).", "HSE06 single point, 3 runs (cell with vacuum): from 52 s (24 atoms, 4 k-points) to 23 min (48 atoms, 6 k-points) on 16 vCPUs, summing to 40 min.", "Together these used 35 vCPU-hours.", "These runs were for 5 cuts of its faces together."]}}